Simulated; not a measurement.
{"formula": "Ba3CePu2O9", "space_group": "P-3m1", "property": "magnetic ground state among collinear orders", "method": {"name": "r²SCAN", "program": "dft", "known_error": "On compounds of Ce, Yb and the actinides in our tests, it told rightly whether a magnet has a net moment or is an antiferromagnet in 29 of 41, and gave moments to 30 of 43 that have no magnetic order."}, "notes": ["The moments are spins alone, and a site's is that within a sphere whose radius is about 0.4 of its atom's shortest bond.", "A label such as O2 counts that element's sites, in the structure's order.", "The values with spin–orbit coupling rest on a further run, with no atom moved and the spins started along c. All the others leave it out. A small change in an actinide's spin doesn't show that the coupling matters little.", "A partly filled 5f shell has several states in r²SCAN, and a calculation can end in one that is up to 0.1 eV per atom above the lowest, with another gap and another ranking of the magnetic orders.", "The moments on plutonium are the spins alone, without the orbital moment, which opposes the spin and is usually as large or larger. The real moments on plutonium, and their order, may be quite different, or they may vanish.", "r²SCAN puts the filled 5f levels of plutonium too high and the empty ones too low, so the real gap may be much wider than r²SCAN's, as it was by 1.5 to 2 eV in our tests of three dioxides."], "caution": "Some of these results are doubtful; see the notes after them.", "structure": {"cell": {"a": 6.238, "c": 7.632}, "sites": [["Ba", "1a", 0, 0, 0], ["Ba", "2d", "1/3", "2/3", 0.3313], ["Ce", "1b", 0, 0, 0.5], ["Pu", "2d", "1/3", "2/3", 0.8346], ["O", "3e", 0.5, 0, 0], ["O", "6i", 0.1677, 0.8323, 0.6692]], "relaxed_in": "r²SCAN", "starting_structure": "a calculated one from the Alexandria database"}, "values": {"magnetic_order": "antiferromagnetic", "kind_of_order_is_decided_in_this_method": true, "net_moment_μB_per_formula_unit": 0.0, "site_moments_μB": {"Pu": [3.57, -3.57], "O2": [0.04, -0.04]}, "with_spin_orbit": {"sizes_of_spin_moments_μB": {"Pu": 3.31}}, "without_it_on_the_same_k_points": {"sizes_of_spin_moments_μB": {"Pu": 3.57}}, "list_of_orders": [{"order": "spins opposed in all of the Pu–Pu pairs at 4.40 Å and none at 6.24 Å", "energy_meV_per_magnetic_atom": -19.0}, {"order": "the ground state's order (spins opposed in all of the Pu–Pu pairs at 4.40 Å and 1/3 at 6.24 Å)", "energy_meV_per_magnetic_atom": -18.9}, {"order": "spins opposed in 2/3 of the Pu–Pu pairs at 4.40 Å and 5/9 at 6.24 Å", "energy_meV_per_magnetic_atom": -11.9}, {"order": "spins opposed in 2/3 of the Pu–Pu pairs at 4.40 Å and 2/3 at 6.24 Å", "energy_meV_per_magnetic_atom": -11.7}, {"order": "parallel spins", "energy_meV_per_magnetic_atom": 0}]}, "ground_state": {"method": "r²SCAN", "program": "dft", "energy_above_hull_meV_per_atom": 45}, "notes_on_the_results": {"notes": ["By their coarse meshes of k-points, the list's energies can be several meV off.", "Spins are opposed in all of the Pu–Pu pairs at 4.40 Å and in 1/3 at 6.24 Å. The spins form alternating (001) layers, 2.5 to 5.1 Å apart. The pairs that O bridges at over 140° are Pu–O–Pu at 4.40 Å (180°), all opposed.", "This is the lowest state found from eight collinear starts. The list's distances and energies, per Pu, are from rougher runs with fewer k-points, on the structure relaxed from parallel spins. With the full k-points, and relaxed only where that promised a gain, this state lies 18.1 meV per Pu below parallel spins. Relaxing this order promised next to no gain, so its structure is the one to which the parallel start relaxed. The order that is lowest in the list has no final run to set against this one, so the pattern of the opposed spins is in doubt. The list leaves out further states, from −5.6 up."]}}